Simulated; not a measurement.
{"formula": "Rb3NaW2O8", "space_group": "P-3m1", "property": "Bader charges", "method": {"name": "r²SCAN, with Bader's analysis of the density", "program": "our DFT code", "known_error": "In our tests on over 100 crystals, our DFT code's and VASP's mean charges of an element differed by 0.01 e in the median, and by about 0.3 e at most, in perchlorates, where our DFT code's match a calculation with all the electrons."}, "notes": ["A Bader charge is not an oxidation state: in a salt it's usually smaller, and in an alloy it also counts how the atoms share the space.", "Our own script averages the atoms' charges, and gives any maximum of the density on a bond between two like atoms of a non-metal or metalloid to those atoms.", "The values leave out spin–orbit coupling.", "The remaining notes are on the crystal's structure and ground state.", "In a wide-gap oxide of Ti, V, Nb, Ta, Mo or W, the gap in r²SCAN is typically 0 to 15% below the measured edge of absorption, by our tests."], "structure": {"cell": {"a": 6.148, "c": 7.902}, "sites": [["Rb", "1a", 0, 0, 0], ["Rb", "2d", "1/3", "2/3", 0.3422], ["Na", "1b", 0, 0, 0.5], ["W", "2d", "1/3", "2/3", 0.7778], ["O", "2d", "1/3", "2/3", 0.0018], ["O", "6i", 0.1771, 0.8229, 0.6958]], "relaxed_in": "r²SCAN", "starting_structure": "a calculated one from the Materials Project"}, "values": {"mean_charges_e": {"Rb": 0.88, "Na": 0.9, "W": 2.87, "O": -1.16}, "mean_basin_volumes_Å3": {"Rb": 25.4, "Na": 8.7, "W": 11.6, "O": 18.8}}, "ground_state": {"method": "r²SCAN", "program": "our DFT code", "energy_above_hull_meV_per_atom": 1, "magnetic_order": "none"}, "run_times": {"this_property": ["Our DFT code, r²SCAN single point with Bader charges (14 atoms, 144 k-points): 24 s on 4 vCPUs (Intel Xeon)."]}}